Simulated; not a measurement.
{"formula": "Bi2OS2", "space_group": "Cmc2_1", "property": "dielectric response", "method": {"name": "r²SCAN perturbation theory, at 0 K", "program": "dft", "known_error": "In our tests of r²SCAN on salts of Pb or Bi, without spin–orbit coupling, the static permittivity was typically 17% from the measured one and up to 68% (12 crystals), and no electronic permittivity under 10 was compared with a measurement."}, "notes": ["r²SCAN can greatly overstate the polar distortion of a salt of Pb or Bi, and the frequencies and the static permittivity may then be well off.", "The indices and the reflectance, at normal incidence, hold well below the gap and above the vibrations, and the polarisability is by Clausius and Mossotti's relation. A single permittivity is a mean over directions, and the single index and the reflectance follow from the mean electronic permittivity. The principal indices are listed lowest first, and the birefringence is their spread.", "Tensors have x along a and y in the plane of a and b, and a Born tensor is that of the atom at its site's listed position, with a row for each direction of the field. An element's sites are numbered in the structure's order.", "The listed frequencies are harmonic, at Γ and transverse, with each degenerate set given once. Stability away from Γ wasn't calculated.", "The static permittivity is for a cell that keeps its shape, so it leaves out any part from a piezoelectric strain.", "The remaining notes are on the crystal's structure and ground state.", "Without spin–orbit coupling, the gap in r²SCAN of a compound of Pb, Bi or Po can be far wider than the real one, as it is in PbTe and Bi₂Te₃.", "With spin–orbit coupling a gap in r²SCAN is usually too narrow, so it needn't be nearer the real one than the gap without."], "caution": "Some of these results are doubtful; see the notes after them.", "values": {"static_permittivity": 65.0, "electronic_permittivity": 9.94, "ionic_permittivity": 55.1, "refractive_index": 3.15, "principal_refractive_indices": [2.925, 3.15, 3.368], "birefringence": 0.443, "reflectance_below_the_gap": 0.269, "electronic_polarisability_Å3_per_formula_unit": 20.3, "static_permittivity_tensor": [[105, 0, 0], [0, 61.7, 0], [0, 0, 28.7]], "electronic_permittivity_tensor": [[11.3, 0, 0], [0, 9.92, 0], [0, 0, 8.55]], "born_charges_e": [{"site": "Bi1", "mean": 5.07, "tensor": [[6.34, 0, 0], [0, 4.87, -0.91], [0, -0.74, 4.01]]}, {"site": "Bi2", "mean": 5.25, "tensor": [[5.91, 0, 0], [0, 4.9, -0.59], [0, 0.82, 4.94]]}, {"site": "O", "mean": -3.72, "tensor": [[-4.67, 0, 0], [0, -2.87, 0.87], [0, 1.01, -3.62]]}, {"site": "S1", "mean": -3.45, "tensor": [[-3.7, 0, 0], [0, -3.72, 1.22], [0, 1.36, -2.93]]}, {"site": "S2", "mean": -3.15, "tensor": [[-3.88, 0, 0], [0, -3.17, 0.31], [0, 0.61, -2.41]]}], "infrared_active_frequencies_cm-1": [42, 48, 58, 88, 89, 97, 106, 126, 138, 148, 163, 176, 209, 210, 238, 247, 263, 275, 305, 326, 451, 466], "permittivity_that_each_adds": [0.23, 7.72, 0.8, 0.81, 1.94, 29.3, 0.09, 0.35, 6.82, 0.03, 1.24, 3.72, 0.12, 0.05, 0.08, 0.14, 0.01, 0.19, 0.05, 0.9, 0.38, 0.11], "other_optical_frequencies_cm-1": [38, 51, 155, 212, 331], "highest_polar_longitudinal_frequency_cm-1": 490}, "structure": {"cell": {"a": 3.924, "b": 15.401, "c": 7.515}, "sites": [["Bi", "4a", 0, 0.0577, 0], ["Bi", "4a", 0, 0.3298, 0.1389], ["O", "4a", 0, 0.1005, 0.7203], ["S", "4a", 0, 0.2989, 0.5002], ["S", "4a", 0, 0.4545, 0.8685]], "relaxed_in": "r²SCAN", "starting_structure": "a calculated one from the Alexandria database"}, "ground_state": {"method": "r²SCAN", "program": "dft", "energy_above_hull_meV_per_atom": 33, "magnetic_order": "none"}, "notes_on_the_results": {"notes": ["The k-mesh may be coarse for the vibrations. It wasn't refined further, since a small error in their forces would change the static permittivity by under 4%.", "Of the 55.1 that the ions add to the mean permittivity, 29.3 comes from the vibration at 97 cm⁻¹ (kinetic energy 74% S and 16% Bi), 7.72 from that at 48 cm⁻¹ (82% Bi and 12% S) and 6.82 from that at 138 cm⁻¹ (59% S, 25% Bi and 16% O). The lowest vibration that adds 0.1 or more is at 42 cm⁻¹ (94% Bi), and adds 0.23. The polar vibrations' mean frequency, weighted by what each adds and taken over inverse squares, is 84 cm⁻¹.", "The lowest optical vibration's kinetic energy is 100% Bi, and the highest one's 96% O.", "The remaining notes are on the crystal's structure and ground state.", "The crystal lies 33 meV per atom above another structure of this formula, one from the Materials Project in space group P4/nmm."]}, "run_times": {"this_property": ["r²SCAN DFPT Γ-point phonons, permittivity and Born charges with their ground state (10 atoms, 80 k-points, further k-points of its own for the field's response): 61 s on 16 vCPUs (AMD EPYC)."]}}